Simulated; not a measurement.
{"formula": "C18H24I2", "space_group": "P-1", "property": "orbital make-up of the electronic states", "method": {"name": "r²SCAN+rVV10, with Löwdin's projections of the states", "program": "our DFT code", "known_error": "In our tests on 61 crystals, our DFT code and VASP agreed within 0.05 eV on a centre and 1 point on a share nine times in ten, but another choice of orbitals often changes a share by 10 to 60% of itself, and typically moves a centre by 0.1 eV, or by 0.3 for an early metal's d and 0.7 for a metal's p."}, "notes": ["Our DFT code projects the states on free atoms' orbitals, made orthogonal by Löwdin's method, and our own script averages over energy, so counts and shares are approximate.", "A shell's centre is the mean energy of the middle 80% of its filled states, over all its element's atoms, and its marks are the means around their 10% and 90% points. Its count includes its share of the bonds, so a formally empty shell has one too.", "Energies are from the valence-band top, and states are counted down to −12 eV, or −17 for C 2p and I 5p. A shell may have gaps between its marks, so its centre is a mean and needn't be a level. Weight in a distant band can pull a mark far out, and the centre too.", "The shares of the highest filled and the lowest empty state are means over any states that are degenerate with them. Those within 0.3 eV can differ, since a flatter band nearby can outweigh that state.", "The rest of the states lies in shells that aren't named, such as most elements' outer s, or in no orbital, as between the atoms.", "These states are calculated without spin–orbit coupling, which would split I 5p.", "The remaining notes are on the crystal's structure and ground state.", "In a crystal of molecules, the gap in r²SCAN+rVV10 was typically 35 to 45% narrower than by G₀W₀ in our tests.", "With spin–orbit coupling a gap in r²SCAN+rVV10 is usually too narrow, so it needn't be nearer the real one than the gap without."], "structure": {"cell": {"a": 6.82, "b": 6.919, "c": 8.881, "alpha": 68.39, "beta": 75.41, "gamma": 79.01}, "sites": [["C", "2i", 0.0435, 0.3948, 0.2324], ["C", "2i", 0.0542, 0.2687, 0.4128], ["C", "2i", 0.09, 0.2895, 0.688], ["C", "2i", 0.0915, 0.4073, 0.5021], ["C", "2i", 0.1082, 0.8059, 0.2197], ["C", "2i", 0.1309, 0.4268, 0.7746], ["C", "2i", 0.244, 0.4868, 0.1406], ["C", "2i", 0.2825, 0.6271, 0.2262], ["C", "2i", 0.293, 0.5004, 0.4065], ["H", "2i", 0.0104, 0.2919, 0.1753], ["H", "2i", 0.0852, 0.8064, 0.5264], ["H", "2i", 0.0986, 0.8939, 0.0908], ["H", "2i", 0.1392, 0.9141, 0.2723], ["H", "2i", 0.1365, 0.3325, 0.9033], ["H", "2i", 0.1805, 0.1435, 0.4181], ["H", "2i", 0.2374, 0.5775, 0.0112], ["H", "2i", 0.2773, 0.49, 0.7181], ["H", "2i", 0.3337, 0.5991, 0.4629], ["H", "2i", 0.3696, 0.3613, 0.1409], ["H", "2i", 0.4143, 0.3703, 0.4117], ["H", "2i", 0.4253, 0.6966, 0.163], ["I", "2i", 0.3405, 0.0205, 0.7223]], "relaxed_in": "r²SCAN+rVV10", "starting_structure": "a measured one from the Crystallography Open Database"}, "values": {"filled_shells": {"C 2p": {"electrons_per_atom": 3.1, "centre_eV": null, "lower_mark_eV": null, "upper_mark_eV": -1.6}, "H 1s": {"electrons_per_atom": 0.7, "centre_eV": -4.8, "lower_mark_eV": -9.7, "upper_mark_eV": -1.7}, "I 5p": {"electrons_per_atom": 5.1, "centre_eV": -0.9, "lower_mark_eV": -3.6, "upper_mark_eV": -0.1}}, "shares_within_0.3_eV_of_the_valence_band_top_percent": {"I 5p": 88, "C 2p": 9, "H 1s": 2, "the rest": 1}, "shares_within_0.3_eV_of_the_conduction_band_bottom_percent": {"C 2p": 40, "I 5p": 35, "H 1s": 5, "the rest": 19}, "shares_of_the_highest_filled_state_percent": {"I 5p": 90, "C 2p": 8, "H 1s": 1, "the rest": 1}, "shares_of_the_lowest_empty_state_percent": {"I 5p": 38, "C 2p": 38, "H 1s": 5, "the rest": 18}}, "ground_state": {"method": "r²SCAN+rVV10", "program": "our DFT code", "energy_above_hull_meV_per_atom": 66, "magnetic_order": "none"}, "notes_on_the_results": {"notes": ["Part of C 2p lies far down, among the s bands, which pull its lower mark down to −11.0 eV, and can pull its centre too, which comes out at −4.82 eV, so neither is given as a value."]}, "run_times": {"this_property": ["Our DFT code, r²SCAN+rVV10 single point with density of states (44 atoms, 48 k-points, 567-point k-mesh for the density of states): 70 s on 16 vCPUs (AMD EPYC)."]}}